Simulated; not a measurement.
{"formula": "TbCrO3", "space_group": "Pnma", "property": "dielectric response", "method": {"name": "r²SCAN+U (U = 1 eV on Cr) finite displacements for the vibrations and the Born charges, by forces and Berry phases, and HSE06 perturbation theory for the electronic permittivity, at 0 K, in its magnetic order", "program": "our DFT code", "known_error": "In our tests of this method on magnetic insulators in which HSE06 gave a value, most of them with a U, the electronic permittivity was typically 5% from the measured one (12 crystals, whose mean errors reached 10%), and the static one typically 7% (15, many measured at room temperature, whose mean errors reached 21%), but no tested crystal had 4f in the core."}, "notes": ["The indices and the reflectance, at normal incidence, hold well below the gap and above the vibrations, and the polarisability is by Clausius and Mossotti's relation. A single permittivity is a mean over directions, and the single index and the reflectance follow from the mean electronic permittivity. The principal indices are listed lowest first, and the birefringence is their spread.", "Tensors have x along a and y in the plane of a and b, and a Born tensor is that of the atom at its site's listed position, with a row for each direction of the field. An element's sites are numbered in the structure's order.", "The listed frequencies are harmonic, at Γ and transverse, with each degenerate set given once. Stability away from Γ wasn't calculated.", "The remaining notes are on the crystal's structure and ground state.", "Tb is calculated as trivalent, with its 4f electrons held in the core, so their moment and levels are left out. Its PAW file is pslibrary's, regenerated with an added f projector that was set by agreement with VASP.", "Tb's filled 4f level can really lie above the anions' bands, and narrow the gap greatly.", "In our tests on oxides, the gap in r²SCAN with a U missed measured ones by 0.5 eV on average, and was about as often too wide as too narrow.", "r²SCAN+U can choose the wrong magnetic order, or give one to a crystal that really has none."], "caution": "Some of these results are doubtful; see the notes after them.", "structure": {"cell": {"a": 5.535, "b": 7.563, "c": 5.259}, "sites": [["Tb", "4c", 0.0659, 0.25, 0.4825], ["Cr", "4a", 0, 0, 0], ["O", "4c", 0.4669, 0.25, 0.6031], ["O", "8d", 0.1996, 0.553, 0.6953]], "relaxed_in": "r²SCAN+U (U = 1 eV on Cr)", "starting_structure": "a calculated one from the Materials Project"}, "values": {"static_permittivity": 15.6, "electronic_permittivity": 4.65, "ionic_permittivity": 11.0, "refractive_index": 2.16, "principal_refractive_indices": [2.14, 2.157, 2.172], "birefringence": 0.033, "reflectance_below_the_gap": 0.134, "electronic_polarisability_Å3_per_formula_unit": 7.21, "static_permittivity_tensor": [[14.6, 0, 0], [0, 15.8, 0], [0, 0, 16.5]], "electronic_permittivity_tensor": [[4.72, 0, 0], [0, 4.58, 0], [0, 0, 4.65]], "born_charges_e": [{"site": "Tb", "mean": 3.95, "tensor": [[4.01, 0, 0.15], [0, 3.73, 0], [0.24, 0, 4.09]]}, {"site": "Cr", "mean": 3.38, "tensor": [[3.48, -0.1, -0.05], [-0.14, 3.38, -0.17], [0.23, 0.23, 3.28]]}, {"site": "O1", "mean": -2.45, "tensor": [[-1.88, 0, -0.36], [0, -3.23, 0], [-0.31, 0, -2.24]]}, {"site": "O2", "mean": -2.44, "tensor": [[-2.81, 0.15, 0.61], [0.15, -1.94, -0.06], [0.61, -0.12, -2.57]]}], "infrared_active_frequencies_cm-1": [124, 136, 179, 184, 206, 210, 288, 322, 328, 335, 356, 368, 376, 377, 404, 422, 448, 466, 485, 518, 527, 543, 564, 565, 566], "permittivity_that_each_adds": [0.11, 0.02, 2.01, 2.02, 0.03, 1.0, 0.09, 0.02, 0.1, 0.33, 0.47, 0.04, 0.12, 0.02, 1.26, 0.18, 0.7, 0.92, 0.33, 0.01, 0.0, 0.39, 0.5, 0.06, 0.26], "other_optical_frequencies_cm-1": [92, 111, 113, 134, 141, 152, 165, 189, 253, 258, 269, 305, 312, 327, 339, 372, 380, 400, 413, 429, 477, 487, 491, 539, 540, 558, 560, 567, 572, 679, 687, 709], "highest_polar_longitudinal_frequency_cm-1": 722}, "ground_state": {"method": "r²SCAN+U", "program": "our DFT code", "energy_above_hull_meV_per_atom": 0, "magnetic_order_without_4f_moments": "antiferromagnetic"}, "notes_on_the_results": {"notes": ["Perturbation theory here doesn't take r²SCAN with spin, so the electronic permittivity is HSE06's, on the same structure. The field's k-mesh was a little too coarse. So HSE06's response is corrected by half of the change that PBEsol+U shows from that mesh to a converged one, since HSE06's electronic permittivity changed by about that share in our tests. Uncorrected, the mean electronic permittivity is 4.63.", "Of the 11.0 that the ions add to the mean permittivity, 2.02 comes from the vibration at 184 cm⁻¹ (kinetic energy 36% Tb, 33% O and 32% Cr), 2.01 from that at 179 cm⁻¹ (41% O, 32% Tb and 26% Cr) and 1.26 from that at 404 cm⁻¹ (56% O and 43% Cr). The lowest vibration that adds 0.1 or more is at 124 cm⁻¹ (87% Tb), and adds 0.11. The polar vibrations' mean frequency, weighted by what each adds and taken over inverse squares, is 243 cm⁻¹.", "The lowest optical vibration's kinetic energy is 87% Tb, and the highest one's 100% O.", "The structure's symmetry forbids piezoelectricity.", "For comparison, the crystal was relaxed again and calculated wholly in PBEsol, with a U of 2.8 eV on Cr. Its volume there is 1.2% smaller. Its gap on the k-mesh is then 2.64 eV. That gives a mean electronic permittivity of 5.51 and a static one of 16.5, with the lowest vibration at 89 cm⁻¹. That relaxation, and any run in PBEsol with phonons or Berry phases, count in this record's times, but not in its values."]}, "run_times": {"this_property": ["Our DFT code, r²SCAN+U finite-difference Γ-point phonons with their ground state (20 atoms, 54 k-points, spin-polarised): 9.9 min on 16 vCPUs (AMD EPYC).", "Our DFT code, r²SCAN+U single point with Berry-phase polarisation (20 atoms, 60 k-points, spin-polarised): 25 s on 4 vCPUs (AMD EPYC).", "Our DFT code, r²SCAN+U single point with Berry-phase polarisation, 17 runs (20 atoms, 60 k-points, spin-polarised): 11 to 20 s each on 16 vCPUs (AMD EPYC), summing to 4.6 min.", "Our DFT code, HSE06 single point (20 atoms, 18 k-points, spin-polarised): 97 s on 16 vCPUs (AMD EPYC).", "Our DFT code, HSE06 DFPT permittivity and Born charges with their ground state (20 atoms, 18 k-points, spin-polarised): 14 min on 16 vCPUs (AMD EPYC).", "Our DFT code, PBEsol+U single point (20 atoms, 54 k-points, spin-polarised): 34 s on 4 vCPUs (AMD EPYC).", "Our DFT code, PBEsol+U single point, 2 runs (20 atoms, 200 k-points, spin-polarised): 13 to 18 s each on 16 vCPUs (AMD EPYC).", "Our DFT code, PBEsol+U single point with band energies, 4 runs (20 atoms, 200 k-points, spin-polarised): from 24 s (bands at 51 k-points) to 35 s (bands at 101 k-points) on 16 vCPUs (AMD EPYC), summing to 1.9 min.", "Our DFT code, PBEsol+U DFPT permittivity and Born charges with their ground state, 2 runs (20 atoms, spin-polarised): 51 s (18 k-points) and 5.2 min (72 k-points, 288-point k-mesh for the field's response in a reduced basis) on 16 vCPUs (AMD EPYC).", "Our DFT code, PBEsol+U relaxation (20 atoms, 54 k-points, spin-polarised, 6 steps): 45 s on 16 vCPUs (AMD EPYC).", "Our DFT code, PBEsol+U DFPT Γ-point phonons, permittivity and Born charges with their ground state (20 atoms, 72 k-points, 288-point k-mesh for the field's response in a reduced basis, spin-polarised): 20 min on 16 vCPUs (AMD EPYC).", "Together these used 16 vCPU-hours."]}}